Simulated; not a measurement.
{"formula": "TaNb4Au", "space_group": "P2/m", "property": "electric field gradients and quadrupole couplings", "method": {"name": "r²SCAN", "program": "dft", "known_error": "These runs use's own PAW data, which differ from the ground state's."}, "notes": ["The gradients are for atoms at rest. Vzz is the tensor's principal value of largest size. A coupling is the size of eQVzz/h, for the isotope's tabulated quadrupole moment Q (Stone, IAEA, INDC(NDS)-0833, 2021). A site's number counts its element's sites in the structure's order.", "Spin–orbit coupling is left out, which can move the gradients at and beside Ta and Au. In our tests it moved some heavy elements' by next to nothing, and Bi's in Bi₂Se₃ by over half."], "caution": "Some of these results are doubtful; see the notes after them.", "structure": {"cell": {"a": 2.755, "b": 4.785, "c": 8.096, "beta": 90.14}, "sites": [["Ta", "1a", 0, 0, 0], ["Nb", "2m", 0.3625, 0, 0.3304], ["Nb", "2n", 0.3363, 0.5, 0.8356], ["Au", "1f", 0, 0.5, 0.5]], "relaxed_in": "r²SCAN", "starting_structure": "a calculated one from the Alexandria database"}, "values": {"sites": {"Ta": {"Vzz_1e21_V_per_m2": -4.75, "asymmetry": 0.07, "isotope": "181Ta", "quadrupole_coupling_size_MHz": 364, "highest_NQR_line_MHz": 78.0}, "Nb1": {"Vzz_1e21_V_per_m2": 6.7, "asymmetry": 0.86, "isotope": "93Nb", "quadrupole_coupling_size_MHz": 51.9, "highest_NQR_line_MHz": 8.11}, "Nb2": {"Vzz_1e21_V_per_m2": 7.19, "asymmetry": 0.45, "isotope": "93Nb", "quadrupole_coupling_size_MHz": 55.7, "highest_NQR_line_MHz": 9.12}, "Au": {"Vzz_1e21_V_per_m2": 3.11, "asymmetry": 0.59, "Vzz_axis": "at 38° to its shortest bond (to Au)", "isotope": "197Au", "quadrupole_coupling_size_MHz": 41.1, "highest_NQR_line_MHz": 21.7}}}, "ground_state": {"method": "r²SCAN", "program": "dft", "energy_above_hull_meV_per_atom": 75, "magnetic_order": "none"}, "notes_on_the_results": {"notes": ["By Löwdin's projections in the DFT code, Au's d orbitals hold 9.50 electrons, and dxy + dx²−y² − (dxz + dyz)/2 − dz² is −0.02, with z along the axis of Vzz. These counts move charge from anions to cations, so they compare only between sites with like neighbours, and to about 0.03 electron. A positive imbalance makes Vzz more positive, but uneven p orbitals, which aren't counted, often outweigh it.", "The gradient at Au is less sure than the known error says. Those of linear gold(I) were 11 to 38% too small, and those of square-planar gold(III) up to 1.9 mm/s off, most of all where the measured one is near zero.", "At Ta, Nb1 and Nb2, a coarser mesh of k-points may change the gradient by up to a quarter, or by 0.04 × 10²¹ V/m² where it is small.", "Where the asymmetry is near 1, Vzz's sign and axis say little."]}, "run_times": {"this_property": ["r²SCAN single point with electric field gradients (6 atoms, 3,528 k-points): 2.8 min on 4 vCPUs (Intel Xeon).", "r²SCAN single point with electric field gradients on a coarser k-mesh as a check (6 atoms, 1,680 k-points): 78 s on 4 vCPUs (Intel Xeon).", "r²SCAN single point (6 atoms, 756 k-points): 27 s on 4 vCPUs (AMD EPYC).", "Together these used 18 vCPU-minutes."]}}